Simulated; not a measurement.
{"formula": "NbFe3B2", "space_group": "Cmmm", "property": "relaxed structure and formation energy", "method": {"name": "r²SCAN", "program": "dft", "known_error": "On magnetic metals in our tests, it missed measured formation enthalpies by 0.08 eV per atom and volumes by 2% on average. Its competing phases and elements may have used any of our builds. Put on one zero, their energies agreed within 0.13 meV per atom in nine of ten, but about one magnetic run in fifty ended in another state."}, "notes": ["A learned potential took the relaxation's first steps, and DFT finished it. No distortion of lower symmetry was looked for, except any that an order of spins or orbitals brings, so the crystal may be unstable against one.", "The hull is built from a list of measured and predicted phases of these elements, in the same method. Most of those were relaxed by a learned potential and then loosely by DFT, which in a few left the potential's cell as it was.", "In our tests the cohesive energies of 22 transition metals missed by 0.4 eV per atom on average, and a compound carries its elements' errors in proportion.", "The states at the Fermi level are averaged over about 0.1 eV.", "A label such as Fe1 counts that element's sites, in the structure's order.", "The formation energy is relative to bcc Nb, ferromagnetic bcc Fe and α-rhombohedral B.", "Our list of phases has no other structure of this formula, so none was compared.", "r²SCAN puts the magnetic metals Cr, Fe and Co too low in energy beside many of their compounds, so one that has been made can seem unstable, most of all where that element is among its competing phases. In our tests, the formation energies of CoSb, Co₂P, Zr₂Co, HfCo₂, FeGe, FeSi and Cr₃Si lay about 0.1 to 0.2 eV per atom above measured ones, but those of Pt's alloys with Cr or Fe (CrPt₃, FePt, FePt₃ and Fe₃Pt) lay about as far below.", "r²SCAN can give a metal moments that are too large, or that the real one lacks, and can choose the wrong order."], "caution": "Some of these results are doubtful; see the notes after them.", "values": {"formation_energy_eV_per_atom": -0.164, "energy_above_hull_meV_per_atom": 242, "cohesive_energy_eV_per_atom": 5.63, "band_gap_eV": 0.0, "states_at_fermi_level_per_eV_per_atom": 0.64, "unenhanced_sommerfeld_coefficient_mJ_per_K2_per_mol_of_atoms": 1.51, "density_g_per_cm3": 7.64, "volume_Å3_per_atom": 10.22, "magnetic_order": "ferrimagnetic", "kind_of_order_is_decided_in_this_method": true, "net_moment_μB_per_formula_unit": 2.1, "dimensions_of_bonding": 3, "is_polar": false, "nearest_neighbours_Å": {"Fe–B": 2.01, "Nb–B": 2.73}, "neighbours": {"Nb": "6 B (4 at 2.73 and 2 at 3.05 Å), 12 Fe (4 at 2.78 and 8 at 2.91 Å) and 2 Nb at 2.94 Å", "Fe1": "4 B at 2.01 Å, 6 Fe (4 at 2.51 and 2 at 2.94 Å) and 4 Nb at 2.78 Å", "Fe2": "4 B at 2.06 Å, 6 Fe (2 at 2.36, 2 at 2.51 and 2 at 2.94 Å) and 4 Nb at 2.91 Å", "B": "6 Fe (2 at 2.01 and 4 at 2.06 Å) and 3 Nb (2 at 2.73 and 1 at 3.05 Å)"}, "lowest_mixture_of_other_formulas": [{"formula": "Nb3B4", "space_group": "Immm", "share_of_atoms": 0.389, "formation_energy_eV_per_atom": -0.837, "structure_is_from": "the Materials Project"}, {"formula": "Fe2B", "space_group": "I4/mcm", "share_of_atoms": 0.333, "formation_energy_eV_per_atom": -0.243, "structure_is_from": "the Materials Project"}, {"formula": "Fe", "share_of_atoms": 0.278}], "energy_above_that_mixture_meV_per_atom": 242}, "structure": {"cell": {"a": 4.717, "b": 8.854, "c": 2.936}, "sites": [["Nb", "2a", 0, 0, 0], ["Fe", "2c", 0.5, 0, 0.5], ["Fe", "4f", 0.25, 0.25, 0.5], ["B", "4i", 0, 0.3448, 0]], "relaxed_in": "r²SCAN", "before_relaxation": {"source": "a calculated one from the Alexandria database", "space_group": "P6/mmm", "cell": {"a": 4.993, "c": 2.8}, "sites": [["Nb", "1a", 0, 0, 0], ["Fe", "3g", 0.5, 0, 0.5], ["B", "2c", "1/3", "2/3", 0]]}}, "notes_on_the_results": {"notes": ["The crystal's relaxation began in space group P6/mmm with 6 atoms in the primitive cell, and didn't keep that symmetry.", "Against the structure on which the magnetic orders were first compared, the lowest one's relaxation strains the crystal by up to 5.6% and shifts atoms by up to 0.10 Å."]}, "run_times": {"relaxation_and_ground_state": ["The learned potential PET-OMat, first guess at the structure, which DFT may not use (6 atoms): 5 s on 4 vCPUs (AMD EPYC).", "r²SCAN single point (6 atoms, 200 k-points, spin-polarised): 10 s on 4 vCPUs (Intel Xeon).", "r²SCAN single point (12 atoms, 384 k-points, spin-polarised, light settings): 2.3 min on 16 vCPUs (Intel Xeon).", "r²SCAN relaxation (6 atoms, 832 k-points, spin-polarised, 8 steps): 16 s on 4 vCPUs (Intel Xeon).", "r²SCAN relaxation, 10 runs (spin-polarised): from 5 s (6 atoms, 832 k-points, 2 steps) to 61 s (12 atoms, 384 k-points, 7 steps) on 16 vCPUs (Intel Xeon), summing to 2.8 min.", "r²SCAN single point, 16 runs: from 5 s (6 atoms, 768 k-points, light settings) to 28 s (6 atoms, 768 k-points, spin-polarised, light settings) on 4 vCPUs (Intel Xeon), summing to 3.8 min.", "r²SCAN single point, 7 runs (spin-polarised): from 9 s to 19 s (both of those: 12 atoms, 384 k-points, light settings) on 16 vCPUs (Intel Xeon), summing to 98 s.", "r²SCAN relaxation (12 atoms, 384 k-points, spin-polarised, 15 steps): 8.6 min on 16 vCPUs (Intel Xeon).", "r²SCAN single point with band energies (6 atoms, 1,800 k-points, bands at 509 k-points, spin-polarised): 22 s on 16 vCPUs (Intel Xeon).", "Together these used 4.5 vCPU-hours."]}}